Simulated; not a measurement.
{"formula": "NiRh4Pt7", "space_group": "P-3m1", "property": "orbital make-up of the electronic states", "method": {"name": "r²SCAN, with Löwdin's projections of the states", "program": "our DFT code", "known_error": "In our tests on 61 crystals, our DFT code and VASP agreed within 0.05 eV on a centre and 1 point on a share nine times in ten, but another choice of orbitals often changes a share by 10 to 60% of itself, and typically moves a centre by 0.1 eV, or by 0.3 for an early metal's d and 0.7 for a metal's p."}, "notes": ["Our DFT code projects the states on free atoms' orbitals, made orthogonal by Löwdin's method, and our own script averages over energy, so counts and shares are approximate.", "A shell's centre is the mean energy of the middle 80% of its filled states, over all its element's atoms, and its marks are the means around their 10% and 90% points. Its count includes its share of the bonds, so a formally empty shell has one too.", "Energies are from the Fermi level, and states are counted down to −12 eV. A shell may have gaps between its marks, so its centre is a mean and needn't be a level. Weight in a distant band can pull a mark far out, and the centre too.", "Densities of states are of both spins, and are converged to about 5%, except beside narrow peaks and in dips. Those at the Fermi level are averaged over about 0.1 eV, so beside a steep edge they take in its tail.", "The rest of the states lies in shells that aren't named, such as most elements' outer s, or in no orbital, as between the atoms. Most metals' empty p shells aren't projected on, so their neighbours' counts and shares take in part of that weight.", "These states are calculated without spin–orbit coupling, which would split Pt 5d.", "The remaining notes are on the crystal's structure and ground state.", "The magnetic orders were compared without spin–orbit coupling, which is strong on Rh, and can change which is lowest.", "r²SCAN can give a metal moments that are too large, or that the real one lacks, and can choose the wrong order."], "caution": "The crystal's structure or ground state is in some doubt; see the notes after the results.", "structure": {"cell": {"a": 2.743, "c": 26.751}, "sites": [["Ni", "1a", 0, 0, 0], ["Rh", "2d", "1/3", "2/3", 0.163], ["Rh", "2d", "1/3", "2/3", 0.4173], ["Pt", "1b", 0, 0, 0.5], ["Pt", "2c", 0, 0, 0.2461], ["Pt", "2d", "1/3", "2/3", 0.6662], ["Pt", "2d", "1/3", "2/3", 0.9224]], "relaxed_in": "r²SCAN", "starting_structure": "a calculated one from the Alexandria database"}, "values": {"filled_shells": {"Ni 3d": {"electrons_per_atom": 8.7, "centre_eV": -2.28, "lower_mark_eV": -4.5, "upper_mark_eV": -0.8}, "Rh 4d": {"electrons_per_atom": 8.2, "centre_eV": -2.78, "lower_mark_eV": -5.5, "upper_mark_eV": -0.5}, "Pt 5d": {"electrons_per_atom": 8.9, "centre_eV": -3.7, "lower_mark_eV": -6.3, "upper_mark_eV": -0.9}}, "states_at_the_fermi_level_per_eV_per_atom": 1.41, "mean_states_per_eV_per_atom_in_ranges_from_the_fermi_level": {"−1.5 to 0 eV": 1.29, "−0.3 to 0 eV": 1.34, "0 to 0.3 eV": 1.37, "0 to 1.5 eV": 0.75}, "shares_at_the_fermi_level_percent": {"Pt 5d": 48, "Rh 4d": 43, "Ni 3d": 4, "the rest": 4}, "states_at_the_fermi_level_per_eV_per_atom_of_its_element": {"Ni 3d": 0.69, "Rh 4d": 1.84, "Pt 5d": 1.16}}, "ground_state": {"method": "r²SCAN", "program": "our DFT code", "energy_above_hull_meV_per_atom": 33, "magnetic_order": "ferromagnetic", "kind_of_order_is_decided_in_this_method": false}, "notes_on_the_results": {"notes": ["Within 1.5 eV of the Fermi level the density of states, per eV and atom and averaged over about 0.1 eV, is highest (1.41) at the Fermi level. Within 1.5 eV of the Fermi level it is lowest (0.27) at the upper end of that range.", "The remaining notes are on the crystal's structure and ground state.", "The magnetic order is undecided, since the lowest states are too close to rank with confidence."]}, "run_times": {"this_property": ["Our DFT code, r²SCAN single point with density of states, 2 runs (12 atoms, 2,187-point k-mesh for the density of states, spin-polarised): 2.5 min (675 k-points) and 4.5 min (1,452 k-points) on 16 vCPUs (Intel Xeon)."]}}